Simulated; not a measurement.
{"property": "migration barrier of a dopant or an impurity", "host": "BN", "host_structure": "zinc-blende", "guest": "Ar", "defect": "interstitial Ar", "charge": 0, "unpaired_electrons": 0, "choice_of_charge": "Only this charge was tried. It needn't be the stable one at a given Fermi level.", "definition": "The highest point of the lowest path that was found on which the guest can travel without end in at least one direction, counted from the defect's lowest form (a form is a relaxed local minimum), at a fixed charge and spin. As for diffusion in equilibrium, the path needn't pass through that form, though a guest that starts there has to get out of it first. The guest may take a host atom's site while that atom stays beside it (within 3.3 Å for the lowest form, unless the path has a lower one, and about 4.7 Å on the way, or 0.3 Å more in the larger cell). It leaves out the energy to form the defect, and any trapping at others.", "method": "Plane-wave PAW DFT in our DFT code, on the host's r²SCAN lattice, with the supercell fixed and all atoms free. Forms were relaxed from many starts and joined by climbing-image elastic bands, in r²SCAN at 420 eV, in 128 sites with one mean-value k-point. The search then went on from its low forms and hops in 432 sites with the Γ point. In all it took 120 relaxations and 88 bands in r²SCAN. r²SCAN's barrier is from single points on the deciding structures, at 520 eV with one mean-value k-point. HSE06's adds to each of those the change from r²SCAN to HSE06 in the 128-site cell, where both relaxed the forms and the bands. HSE06 had no search of its own. The barrier has no spin polarisation. Single points at 420 eV, with the searches' k-points, then tested the lowest form and the highest saddle against r²SCAN's triplet and, if that lay under 2.5 eV above, against a start with opposite spins. Warnings about magnetism can come from those. There is no zero-point, thermal, spin–orbit or added dispersion term.", "known_errors": "Against measured barriers of interstitials, r²SCAN missed 13 in covalent semiconductors, mostly silicon, by 0.11 eV on average (at worst 0.75 too low); 5 of H, Li and He in TiO₂, SnO₂ and In₂O₃ by 0.42 eV on average (at worst 1.15 too low); and 10 loosely measured ones, most in nitrides, by 0.43 eV on average (at worst 1.15 too low). HSE06 did about as well. None was of a halogen or in HfO₂, ZrO₂ or Al₂O₃, and a measured barrier can include trapping or be along a harder direction. The search can miss a lower form or path. A second one, with other random starts and twice the effort, moved 3 of 97 barriers by over 0.1 eV. VASP, on the same structures, came within 0.02 eV of 18 r²SCAN barriers of closed-shell defects in hosts with a gap, on average, and 0.11 at worst.", "migration_barrier_eV": {"r2SCAN": 1.23, "HSE06": 1.26}, "r2SCAN_barrier_is_for_travel": "in all three dimensions", "directions": {"about": "These are r²SCAN's as relaxed, and those by extent count from form A. Directions and planes are in the conventional cell, and stand for their equivalents, which together may span more dimensions than one path does. All but the lowest had a lighter search, and so are upper bounds.", "r2SCAN_barriers_by_extent_of_travel_eV": {"in all three dimensions": 1.2}}, "path": {"about": "Structures and energies here are r²SCAN's as relaxed, before the final single points, and energies count from form A. A letter stands for all of a form's copies by symmetry, and a hop may be taken either way. Up to five of the lowest forms are listed, with those on the path. Other atoms than those named may lie well off their sites.", "forms": {"A": {"r2SCAN_energy_eV": 0.0, "is": "Ar 0.7 Å from a site of B, with a displaced B atom 1.6 Å from it. Nearest to the guest are 1 B at 1.56 Å and 1 N at 1.72 Å."}, "B": {"r2SCAN_energy_eV": 0.11, "is": "Ar 0.6 Å from a site of B, with a displaced B atom 1.5 Å from it. Nearest to the guest are 1 B at 1.49 Å and 2 N at 1.85 Å."}, "C": {"r2SCAN_energy_eV": 0.39, "is": "Ar 0.9 Å from a site of N. Nearest to the guest are 1 N at 1.63 Å and 2 B at 1.72 Å."}, "D": {"r2SCAN_energy_eV": 0.65, "is": "Ar between the sites. Nearest to the guest are 3 B at 1.79 Å and 3 N at 1.95 Å."}, "E": {"r2SCAN_energy_eV": 0.76, "is": "Ar 0.6 Å from a site of N, with a displaced N atom 1.9 Å from it. Nearest to the guest are 1 B at 1.67 Å, 1 N at 1.93 Å and 1 B at 1.93 Å."}}, "hops": [{"hop": 1, "between": ["B", "A"], "largest_moves": "B by 0.8 Å and Ar by 0.6 Å", "r2SCAN_energies_along_it_eV": [0.11, 0.45, 1.04, 0.43, 0.0]}, {"hop": 2, "between": ["E", "A"], "largest_moves": "N by 0.8 Å and Ar by 0.5 Å", "r2SCAN_energies_along_it_eV": [0.76, 0.93, 1.2, 0.45, 0.0], "is_the_highest": true}, {"hop": 3, "between": ["C", "E"], "largest_moves": "N by 0.8 Å and Ar by 0.5 Å", "r2SCAN_energies_along_it_eV": [0.39, 0.61, 1.06, 0.83, 0.76]}], "a_sequence_of_hops_that_repeats": [1, 1, 2, 3, 3, 2], "at_the_highest_saddle": "Nearest to the guest are 1 B at 1.59 Å and 1 N at 1.84 Å."}, "r2SCAN_as_relaxed_by_sites_in_the_supercell_eV": {"128": 1.33, "432": 1.21, "128, for the larger cell's form and saddle": 1.19}, "structures": {"about": "The cells are the host's r²SCAN ones. The atoms are those within 4.5 Å of the guest, in Å from it, as r²SCAN relaxed them. The saddle needn't lie beside the lowest form.", "space_group": "F-43m (216)", "conventional_cell_ang": [[3.61, 0.0, 0.0], [0.0, 3.61, 0.0], [0.0, 0.0, 3.61]], "supercell_ang": [[0.0, 10.829, 10.829], [10.829, 0.0, 10.829], [10.829, 10.829, 0.0]], "lowest_form": ["Ar 0.00 0.00 0.00", "B 0.90 -0.90 -0.90", "N -0.99 0.99 0.99", "N 1.51 0.41 -1.51", "N -0.41 -1.51 -1.51", "N 1.51 -1.51 0.41", "B -1.55 1.55 -0.29", "B 0.29 1.55 1.55", "B -1.55 -0.29 1.55", "B 2.24 1.35 -0.44", "B 0.44 1.35 -2.24", "B 2.24 -0.44 1.35", "B -1.35 -0.44 -2.24", "B -1.35 -2.24 -0.44", "B 0.44 -2.24 1.35", "N 1.28 2.28 0.50", "N -0.50 2.28 -1.28", "N -2.28 0.50 -1.28", "N 1.28 0.50 2.28", "N -0.50 -1.28 2.28", "N -2.28 -1.28 0.50", "N 3.13 0.47 0.47", "N -0.47 0.47 -3.13", "N -0.47 -3.13 0.47", "B 0.40 3.19 -0.40", "B 0.40 -0.40 3.19", "B -3.19 -0.40 -0.40", "B 2.35 -0.46 -2.35", "B 2.35 -2.35 -0.46", "B 0.46 -2.35 -2.35", "N -0.52 2.45 2.45", "N -2.45 2.45 0.52", "N -2.45 0.52 2.45", "N 3.21 -1.37 -1.37", "N 1.37 -1.37 -3.21", "N 1.37 -3.21 -1.37", "B -1.44 3.27 1.44", "B -3.28 1.44 1.44", "B -1.44 1.44 3.28", "N 1.32 2.28 -3.12", "N 3.12 2.28 -1.32", "N -2.28 -1.32 -3.12", "N 3.12 -1.32 2.28", "N -2.28 -3.12 -1.32", "N 1.32 -3.12 2.28", "B 0.44 -0.44 -4.05", "B 4.05 -0.44 -0.44", "B 0.44 -4.05 -0.44", "B -1.39 3.19 -2.21", "B 2.21 3.19 1.39", "B 2.21 1.39 3.19", "B -3.19 1.39 -2.21", "B -3.19 -2.21 1.39", "B -1.39 -2.21 3.19", "N -0.51 4.11 0.51", "N -0.51 0.51 4.11", "N -4.11 0.51 0.51", "B 2.22 3.19 -2.22", "B -3.19 -2.22 -2.22", "B 2.22 -2.22 3.19", "B -1.38 1.38 -4.02", "B 4.02 1.38 1.38", "B -1.38 -4.02 1.38", "N -2.28 2.28 -3.12", "N 3.12 2.28 2.28", "N -2.28 -3.12 2.28", "N 1.31 4.09 -1.31", "N -4.09 -1.31 -1.31", "N 1.31 -1.31 4.09"], "highest_saddle": ["Ar 0.00 0.00 0.00", "B 0.89 -0.93 -0.93", "N -1.41 0.84 0.84", "B 0.42 1.46 1.46", "B -1.59 1.46 -0.50", "B -1.59 -0.50 1.46", "N 1.53 -1.59 0.31", "N 1.53 0.31 -1.59", "N -0.37 -1.57 -1.57", "N 1.32 0.39 2.17", "N 1.32 2.17 0.39", "N -0.46 -1.41 2.17", "N -0.46 2.17 -1.41", "B 2.29 -0.55 1.24", "B 2.29 1.24 -0.55", "B 0.47 -2.36 1.25", "B 0.47 1.25 -2.36", "N -2.27 0.38 -1.45", "N -2.27 -1.45 0.38", "B -1.32 -2.36 -0.53", "B -1.32 -0.53 -2.36", "B 0.43 -0.52 3.09", "B 0.43 3.09 -0.52", "N 3.17 0.36 0.36", "B -3.15 -0.53 -0.53", "N -0.49 2.28 2.28", "N -0.43 -3.25 0.36", "N -0.43 0.36 -3.25", "N -2.39 2.47 0.29", "N -2.39 0.29 2.47", "B 2.38 -2.45 -0.56", "B 2.38 -0.56 -2.45", "B 0.50 -2.44 -2.44", "B -3.00 1.28 1.28", "B -1.40 3.18 1.27", "B -1.40 1.27 3.18", "N 3.23 -1.48 -1.48", "N 1.41 -3.30 -1.47", "N 1.41 -1.47 -3.30", "B 2.26 1.28 3.09", "B 2.26 3.09 1.28", "N -4.01 0.38 0.38", "N -0.45 0.37 4.02", "N -0.45 4.02 0.37", "N 3.17 -1.43 2.17", "N 3.17 2.17 -1.43", "B -1.35 -2.34 3.09", "B -1.35 3.09 -2.34", "N 1.37 -3.24 2.17", "N 1.37 2.17 -3.24", "B -3.16 -2.35 1.28", "B -3.16 1.28 -2.35", "B 4.09 -0.55 -0.55", "N -2.24 -1.44 -3.24", "N -2.24 -3.24 -1.44", "B 0.48 -4.16 -0.55", "B 0.48 -0.55 -4.16", "N 3.16 2.17 2.17", "N 1.36 -1.43 3.98", "N 1.36 3.98 -1.43", "B 4.07 1.27 1.27", "B 0.44 3.13 3.13", "B 2.26 -2.33 3.08", "B 2.26 3.08 -2.33"]}, "warnings_in_any_run_including_those_set_aside": {"cutoff_below_recommended": "The cutoff of 420 eV is below the recommended 510 eV.", "neb_end_point": "The last end point is at least 0.132 eV higher than another geometry on the same side of the energy maximum, so the barrier from this end point is underestimated.", "lost_moment": "An atom or the cell lost its initial magnetic moment."}, "run_times": ["a first look at one charge, with several r²SCAN relaxations side by side, in our DFT code (129 atoms): 60 s on 16 vCPUs (AMD EPYC).", "a stretch of the search, which is many r²SCAN relaxations and elastic bands, in our DFT code, 3 runs (129 to 433 atoms): 90 to 6,003 s each on 16 vCPUs (AMD EPYC).", "r²SCAN single point, in our DFT code, 2 runs (129 atoms): 13 to 14 s each on 16 vCPUs (AMD EPYC).", "r²SCAN single point, at the higher cutoff and on the finer mesh, in our DFT code, 5 runs (433 atoms): 53 to 69 s each on 16 vCPUs (AMD EPYC).", "relaxations in r²SCAN and then in HSE06, in our DFT code, 2 runs (129 atoms): 85 to 90 s each on 16 vCPUs (AMD EPYC).", "elastic bands in r²SCAN and then in HSE06, with their ends' relaxations, in our DFT code, 3 runs (129 atoms): 184 to 326 s each on 16 vCPUs (AMD EPYC).", "HSE06 single point, in our DFT code (129 atoms): 46 s on 16 vCPUs (AMD EPYC).", "r²SCAN single points that test a closed shell against spin-polarised states, in our DFT code, 2 runs (129 to 433 atoms): 40 to 206 s each on 16 vCPUs (AMD EPYC).", "r²SCAN and HSE06 single points that test a closed shell against spin-polarised states, in our DFT code (129 atoms): 162 s on 16 vCPUs (AMD EPYC)."]}